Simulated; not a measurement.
{"formula": "C14H28MnN2O12S2", "space_group": "P-1", "property": "electric field gradients and quadrupole couplings", "method": {"name": "r²SCAN+rVV10", "program": "dft", "known_error": "In our tests on 74 crystals, none a known magnet or with a U, 83 quadrupole couplings lay typically 10% from the measured ones, but small ones can be far off, and in four salts with nearly degenerate d orbitals Fe's Mössbauer splittings were mostly 1.6 to 3 times too large."}, "notes": ["The gradients are for atoms at rest. Vzz is the tensor's principal value of largest size. A coupling is the size of eQVzz/h, for the isotope's tabulated quadrupole moment Q (Stone, IAEA, INDC(NDS)-0833, 2021). A site's number counts its element's sites in the structure's order.", "The gradients are those of the magnetic state, whose order, uneven filling of the orbitals or slight distortion can give a site a gradient or an asymmetry that the structure's symmetry forbids. Where it makes a site's atoms differ, the largest is given. An NQR line leaves out the hyperfine field of that order, which would split it.", "Our tests had no ²H, and no ¹⁴N in a molecule. Where water or a CH₃, NH₃ or NH₄ group turns, a measured coupling is an average, and can be far smaller.", "The remaining notes are on the crystal's structure and ground state.", "Without a U, the gap in r²SCAN+rVV10 of a compound with moments on an open d shell can be several times too narrow.", "r²SCAN+rVV10 can choose the wrong magnetic order, or give one to a crystal that really has none."], "caution": "Some of these results are doubtful; see the notes after them.", "values": {"sites": {"N": {"Vzz_1e21_V_per_m2": 2.36, "asymmetry": 0.15, "isotope": "14N", "quadrupole_coupling_size_MHz": 1.17, "highest_NQR_line_MHz": 0.919}, "H1": {"Vzz_1e21_V_per_m2": 2.84, "asymmetry": 0.07, "isotope": "2H", "quadrupole_coupling_size_MHz": 0.196, "highest_NQR_line_MHz": 0.151}, "H2": {"Vzz_1e21_V_per_m2": 2.87, "asymmetry": 0.05, "isotope": "2H", "quadrupole_coupling_size_MHz": 0.199, "highest_NQR_line_MHz": 0.152}, "H3": {"Vzz_1e21_V_per_m2": 2.71, "asymmetry": 0.03, "isotope": "2H", "quadrupole_coupling_size_MHz": 0.187, "highest_NQR_line_MHz": 0.142}, "H4": {"Vzz_1e21_V_per_m2": 2.82, "asymmetry": 0.05, "isotope": "2H", "quadrupole_coupling_size_MHz": 0.195, "highest_NQR_line_MHz": 0.149}, "H5": {"Vzz_1e21_V_per_m2": 3.34, "asymmetry": 0.15, "isotope": "2H", "quadrupole_coupling_size_MHz": 0.231, "highest_NQR_line_MHz": 0.182}, "H6": {"Vzz_1e21_V_per_m2": 2.71, "asymmetry": 0.07, "isotope": "2H", "quadrupole_coupling_size_MHz": 0.187, "highest_NQR_line_MHz": 0.144}, "H7": {"Vzz_1e21_V_per_m2": 3.38, "asymmetry": 0.12, "isotope": "2H", "quadrupole_coupling_size_MHz": 0.233, "highest_NQR_line_MHz": 0.182}, "H8": {"Vzz_1e21_V_per_m2": 2.67, "asymmetry": 0.03, "isotope": "2H", "quadrupole_coupling_size_MHz": 0.184, "highest_NQR_line_MHz": 0.14}, "H9": {"Vzz_1e21_V_per_m2": 3.38, "asymmetry": 0.14, "isotope": "2H", "quadrupole_coupling_size_MHz": 0.234, "highest_NQR_line_MHz": 0.183}, "H10": {"Vzz_1e21_V_per_m2": 3.3, "asymmetry": 0.12, "isotope": "2H", "quadrupole_coupling_size_MHz": 0.228, "highest_NQR_line_MHz": 0.178}, "H11": {"Vzz_1e21_V_per_m2": 2.48, "asymmetry": 0.02, "isotope": "2H", "quadrupole_coupling_size_MHz": 0.172, "highest_NQR_line_MHz": 0.129}, "H12": {"Vzz_1e21_V_per_m2": 2.81, "asymmetry": 0.07, "isotope": "2H", "quadrupole_coupling_size_MHz": 0.194, "highest_NQR_line_MHz": 0.149}, "H13": {"Vzz_1e21_V_per_m2": 2.66, "asymmetry": 0.06, "isotope": "2H", "quadrupole_coupling_size_MHz": 0.184, "highest_NQR_line_MHz": 0.141}, "H14": {"Vzz_1e21_V_per_m2": 2.89, "asymmetry": 0.05, "isotope": "2H", "quadrupole_coupling_size_MHz": 0.2, "highest_NQR_line_MHz": 0.152}, "Mn": {"Vzz_1e21_V_per_m2": 3.82, "asymmetry": 0.25, "Vzz_axis": "at 87° to its shortest bond (to O)", "isotope": "55Mn", "quadrupole_coupling_size_MHz": 30.5, "highest_NQR_line_MHz": 9.04}, "C1": {"Vzz_1e21_V_per_m2": 3.06, "asymmetry": 0.16}, "C2": {"Vzz_1e21_V_per_m2": 2.95, "asymmetry": 0.17}, "C3": {"Vzz_1e21_V_per_m2": 3.38, "asymmetry": 0.05}, "C4": {"Vzz_1e21_V_per_m2": 2.31, "asymmetry": 0.66}, "C5": {"Vzz_1e21_V_per_m2": 3.73, "asymmetry": 0.25}, "C6": {"Vzz_1e21_V_per_m2": 3.11, "asymmetry": 0.08}, "C7": {"Vzz_1e21_V_per_m2": 2.8, "asymmetry": 0.21}, "O1": {"Vzz_1e21_V_per_m2": 13.9, "asymmetry": 0.14, "isotope": "17O", "quadrupole_coupling_size_MHz": 8.62, "highest_NQR_line_MHz": 2.58}, "O2": {"Vzz_1e21_V_per_m2": 13.3, "asymmetry": 0.12, "isotope": "17O", "quadrupole_coupling_size_MHz": 8.25, "highest_NQR_line_MHz": 2.47}, "O3": {"Vzz_1e21_V_per_m2": -14.2, "asymmetry": 0.66, "isotope": "17O", "quadrupole_coupling_size_MHz": 8.77, "highest_NQR_line_MHz": 2.45}, "O4": {"Vzz_1e21_V_per_m2": -12.6, "asymmetry": 0.77, "isotope": "17O", "quadrupole_coupling_size_MHz": 7.8, "highest_NQR_line_MHz": 2.14}, "O5": {"Vzz_1e21_V_per_m2": 13.5, "asymmetry": 0.07, "isotope": "17O", "quadrupole_coupling_size_MHz": 8.35, "highest_NQR_line_MHz": 2.5}, "O6": {"Vzz_1e21_V_per_m2": 13.4, "asymmetry": 0.07, "isotope": "17O", "quadrupole_coupling_size_MHz": 8.28, "highest_NQR_line_MHz": 2.48}, "S": {"Vzz_1e21_V_per_m2": 1.51, "asymmetry": 1.0, "isotope": "33S", "quadrupole_coupling_size_MHz": 2.53, "highest_NQR_line_MHz": 1.46}}}, "structure": {"cell": {"a": 6.599, "b": 7.998, "c": 10.858, "alpha": 81.87, "beta": 78.39, "gamma": 75}, "sites": [["N", "2i", 0.3126, 0.5998, 0.8129], ["H", "2i", 0.001, 0.42, 0.4162], ["H", "2i", 0.0833, 0.2131, 0.6039], ["H", "2i", 0.1637, 0.6829, 0.8299], ["H", "2i", 0.1603, 0.975, 0.297], ["H", "2i", 0.1783, 0.6574, 0.0976], ["H", "2i", 0.2465, 0.4229, 0.7113], ["H", "2i", 0.2998, 0.1524, 0.8842], ["H", "2i", 0.3224, 0.5037, 0.8874], ["H", "2i", 0.3676, 0.7524, 0.0542], ["H", "2i", 0.3864, 0.969, 0.8361], ["H", "2i", 0.4258, 0.6701, 0.8094], ["H", "2i", 0.4272, 0.255, 0.434], ["H", "2i", 0.5131, 0.4448, 0.6764], ["H", "2i", 0.4852, 0.957, 0.3838], ["Mn", "1a", 0, 0, 0], ["C", "2i", 0.06, 0.7776, 0.4338], ["C", "2i", 0.1064, 0.6613, 0.5381], ["C", "2i", 0.1964, 0.884, 0.3779], ["C", "2i", 0.2922, 0.6473, 0.5852], ["C", "2i", 0.3464, 0.5157, 0.6937], ["C", "2i", 0.379, 0.8739, 0.427], ["C", "2i", 0.4278, 0.7553, 0.5295], ["O", "2i", 0.0887, 0.17, 0.1154], ["O", "2i", 0.1222, 0.456, 0.1409], ["O", "2i", 0.2128, 0.7696, 0.0653], ["O", "2i", 0.255, 0.0604, 0.8534], ["O", "2i", 0.3589, 0.2929, 0.9738], ["O", "2i", 0.3951, 0.2023, 0.1926], ["S", "2i", 0.2402, 0.2819, 0.1072]], "relaxed_in": "r²SCAN+rVV10", "starting_structure": "a measured one from the Crystallography Open Database"}, "ground_state": {"method": "r²SCAN+rVV10", "program": "dft", "energy_above_hull_meV_per_atom": 114, "magnetic_order": "ferromagnetic", "kind_of_order_is_decided_in_this_method": false}, "notes_on_the_results": {"notes": ["By Löwdin's projections, Mn's d orbitals hold 5.21 electrons, and dxy + dx²−y² − (dxz + dyz)/2 − dz² is +0.02, with z along the axis of Vzz. These counts move charge from anions to cations, so they compare only between sites with like neighbours, and to about 0.03 electron. A positive imbalance makes Vzz more positive, but uneven p orbitals, which aren't counted, often outweigh it.", "Where the asymmetry is near 1, Vzz's sign and axis say little.", "The remaining notes are on the crystal's structure and ground state.", "Its volume ends 6% smaller than in the measured structure from which it began. The calculation leaves out thermal and zero-point expansion.", "The magnetic order is undecided, since the lowest states are too close to rank with confidence."]}, "run_times": {"this_property": ["r²SCAN+rVV10 single point with electric field gradients (59 atoms, 80 k-points, spin-polarised): 89 s on 16 vCPUs (AMD EPYC).", "r²SCAN+rVV10 single point (59 atoms, 80 k-points, spin-polarised): 2.1 min on 16 vCPUs (AMD EPYC).", "Together these used 57 vCPU-minutes."]}}